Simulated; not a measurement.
{"material": "amorphous Si₈₇Ti₈Ta₅ oxynitride with 6% N", "family": "silicate, aluminate and oxynitride glasses", "design": {"Al": 0, "Mg": 0, "Sr": 0, "La": 0, "Y": 0, "Sc": 0, "Ta": 5, "Ti": 8, "nitrogen": 6}, "nominal_atomic_percent": {"Si": 29.33, "Ti": 2.7, "Ta": 1.69, "O": 62.31, "N": 3.98}, "method": "A learned potential (a NEP fitted to r²SCAN) cooled 16 melts of about 400 atoms from 4051 K at 7 K/ps in LAMMPS. Anions were kept from pairing in the melts, and any percentage of N in the name is of the anions. The densities and neighbours are the potential's, at 300 K, over the 16 that stayed amorphous. The mean coordination counts the anions around a cation, which lie within 2.1 Å of Si, 2.6 Å of Ta and 2.55 Å of Ti, or 0.1 Å more for nitrogen. The neighbours are counted in the same way. The rest are means over small cells, which the potential quenched faster. r²SCAN in the DFT code relaxed the atoms without spin, in a cell whose volume the potential had set, and HSE06 was run on the result. A gap lies between a cell's highest filled and lowest empty levels at Γ, so tail and defect states count. The formation energy is from the elements' crystals and O₂ and N₂ molecules, with no correction. The quench is many orders of magnitude faster than any real melt's, and the glass has no hydrogen or pores, so a deposited film may be denser or lighter. This composition may crystallise, unmix or lose nitrogen when it is really melted.", "check_against_measurements": {"summary": "This method's density was compared with 56 measurements on bulk silicate, aluminate and oxynitride glasses, of which 23 were new after the potential's last refit. It was 4% low on average and 11% low at worst, in the only glass with Ta, and a change between two glasses was off by 3.7% (root mean square). Only one glass had Ti, and every one with nitrogen also had Mg, Sr, Sc, Y or La. The number density is the same quantity over the known mean mass, so it has the same errors. No deposited film was compared, and nor was any gap, formation energy or coordination number.", "properties": {"density": {"bar": "met", "least_change_taken_as_resolved": "8%"}, "number density": {"bar": "met", "least_change_taken_as_resolved": "8%"}}}, "density_g_per_cm3": {"mean": 2.547, "standard_error": 0.012}, "atoms_per_nm3": {"mean": 66.448, "standard_error": 0.247}, "mean_coordination": {"mean": 4.059, "standard_error": 0.005}, "formation_energy_ev_per_atom": {"mean": -2.783, "standard_error": 0.014}, "r2scan_gap_ev": {"mean": 2.349, "standard_error": 0.232}, "hse06_gap_ev": {"mean": 3.527, "standard_error": 0.238}, "each_glass_density_g_per_cm3": [2.567, 2.517, 2.569, 2.505, 2.6, 2.615, 2.509, 2.523, 2.452, 2.571, 2.577, 2.58, 2.611, 2.505, 2.545, 2.509], "neighbours": {"Si": {"O": {"number": 3.684, "distance_angstrom": 1.627}, "N": {"number": 0.314, "distance_angstrom": 1.725}}, "Ta": {"O": {"number": 4.346, "distance_angstrom": 1.937}, "N": {"number": 0.477, "distance_angstrom": 1.974}}, "Ti": {"O": {"number": 3.751, "distance_angstrom": 1.86}, "N": {"number": 0.497, "distance_angstrom": 1.949}}}, "small_cells": {"asked": 6, "relaxed": 6, "with_hse06": 6, "whose_relaxation_ended_early": 0, "with_crystalline_order": 0}, "run_times": ["a learned potential's quench at 7 K/ps in LAMMPS, 4 melts to a run, 4 runs (398 to 401 atoms): 3,337 to 4,478 s each on 4 vCPUs (AMD EPYC).", "a learned potential's quench of 6 small cells in LAMMPS (80 atoms): 223 s on 4 vCPUs (AMD EPYC).", "r²SCAN relaxation, 6 runs (80 atoms): 35 to 70 s each on 16 vCPUs (AMD EPYC, Intel Xeon).", "r²SCAN single point, 6 runs (80 atoms): 7 to 12 s each on 16 vCPUs (AMD EPYC, Intel Xeon).", "HSE06 single point, 6 runs (80 atoms): 14 to 47 s each on 16 vCPUs (AMD EPYC, Intel Xeon)."]}